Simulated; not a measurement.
{"formula": "LaMoFe11", "space_group": "Imm2", "property": "Bader charges", "method": {"name": "r²SCAN, with Bader's analysis of the density", "program": "our DFT code", "known_error": "In our tests on over 100 crystals, our DFT code's and VASP's mean charges of an element differed by 0.01 e in the median, and by about 0.3 e at most, in perchlorates, where our DFT code's match a calculation with all the electrons."}, "notes": ["Sites are numbered by element in the order of the structure's list, and are given only where an element's atoms differ by 0.05 e or more.", "A Bader charge is not an oxidation state: in a salt it's usually smaller, and in an alloy it also counts how the atoms share the space.", "Our own script averages the atoms' charges, and gives any maximum of the density on a bond between two like atoms of a non-metal or metalloid to those atoms.", "Electrons between the atoms, as in an electride, count as an atom's unless the density has a maximum there.", "The remaining notes are on the crystal's structure and ground state.", "r²SCAN puts the magnetic metals Cr, Fe and Co too low in energy beside many of their compounds, so one that has been made can seem unstable, most of all where that element is among its competing phases.", "r²SCAN can give a metal moments that are too large, or that the real one lacks, and can choose the wrong order."], "structure": {"cell": {"a": 4.797, "b": 8.664, "c": 8.682}, "sites": [["La", "2a", 0, 0, 0], ["Mo", "2a", 0, 0, 0.3699], ["Fe", "2a", 0, 0, 0.6462], ["Fe", "2b", 0, 0.5, 0.2659], ["Fe", "2b", 0, 0.5, 0.7432], ["Fe", "4d", 0, 0.2764, 0.5088], ["Fe", "4d", 0, 0.3583, 0.008], ["Fe", "8e", 0.2482, 0.2484, 0.7553]], "relaxed_in": "r²SCAN", "starting_structure": "a guess, made by putting other elements into another crystal's structure, and relaxing or resizing it with learned potentials"}, "values": {"mean_charges_e": {"La": 1.36, "Mo": 0.24, "Fe": -0.15}, "charges_of_unlike_sites_e": {"Fe1": -0.01, "Fe2": -0.16, "Fe3": -0.26, "Fe4": -0.16, "Fe5": 0.07, "Fe6": -0.25}, "mean_basin_volumes_Å3": {"La": 19.6, "Mo": 15.9, "Fe": 13.2}}, "ground_state": {"method": "r²SCAN", "program": "our DFT code", "energy_above_hull_meV_per_atom": 111, "magnetic_order": "ferrimagnetic"}, "run_times": {"this_property": ["Our DFT code, r²SCAN single point with Bader charges (13 atoms, 540 k-points, spin-polarised): 69 s on 16 vCPUs (AMD EPYC)."]}}